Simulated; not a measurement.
{"formula": "C11H10ClCuN3O2", "space_group": "P-1", "property": "magnetic ground state among collinear orders", "method": {"name": "r²SCAN+rVV10", "program": "dft", "known_error": "On insulators without a U in our tests, it told rightly whether a magnet has a net moment or is an antiferromagnet in 124 of 135, missed measured ordered moments by 0.4 μB on average, and gave an order to 9 of 22 that really have none. Its competing phases and elements may have used any of our builds. Put on one zero, their energies agreed within 0.13 meV per atom in nine of ten, but about one magnetic run in fifty ended in another state."}, "notes": ["The moments are spins alone, and a site's is that within a sphere whose radius is about 0.4 of its atom's shortest bond.", "A label such as O1 counts that element's sites, in the structure's order.", "r²SCAN binds monovalent Cu in oxides too weakly against divalent Cu and the metal, by about 0.1 eV for each Cu atom in our test against measurement. So it makes Cu₂O unstable against CuO and Cu, though the real one is stable. r²SCAN binds monovalent Cu in halides too weakly against divalent Cu and the metal, by 0.3 to 0.5 eV for each Cu atom in our tests against measurement. So it makes the real CuCl, CuBr and CuI unstable, and halides with less Cu too stable.", "Without a U, the gap in r²SCAN+rVV10 of a compound with moments on an open d shell can be several times too narrow."], "caution": "Some of these results are doubtful; see the notes after them.", "values": {"magnetic_order": "ferromagnetic", "kind_of_order_is_decided_in_this_method": false, "net_moment_μB_per_formula_unit": 1.0, "magnetisation_T": 0.042, "site_moments_μB": {"Cu": 0.65, "O1": 0.06, "O2": 0.06, "N1": 0.06, "N2": 0.05}, "list_of_orders": [{"order": "spins opposed in all of the Cu–Cu pairs at 5.16 Å, all at 6.46 Å, all at 6.49 Å and none at 7.62 Å", "energy_meV_per_magnetic_atom": -0.1}, {"order": "spins opposed in none of the Cu–Cu pairs at 5.16 Å, none at 6.46 Å, none at 6.49 Å and all at 7.62 Å", "energy_meV_per_magnetic_atom": -0.1}, {"order": "spins opposed in all of the Cu–Cu pairs at 5.16 Å, all at 6.46 Å, none at 6.49 Å and none at 7.62 Å", "energy_meV_per_magnetic_atom": -0.1}, {"order": "spins opposed in all of the Cu–Cu pairs at 5.16 Å, all at 6.46 Å, none at 6.49 Å and all at 7.62 Å", "energy_meV_per_magnetic_atom": 0.0}, {"order": "parallel spins", "energy_meV_per_magnetic_atom": 0}]}, "structure": {"cell": {"a": 6.991, "b": 8.94, "c": 9.655, "alpha": 72.07, "beta": 82.18, "gamma": 74.12}, "sites": [["Cu", "2i", 0.1464, 0.1932, 0.2803], ["C", "2i", 0.0105, 0.2875, 0.538], ["C", "2i", 0.0132, 0.7147, 0.3178], ["C", "2i", 0.0825, 0.1451, 0.7845], ["C", "2i", 0.0936, 0.6385, 0.8917], ["C", "2i", 0.1979, 0.0161, 0.7384], ["C", "2i", 0.2165, 0.0274, 0.5889], ["C", "2i", 0.356, 0.9343, 0.1653], ["C", "2i", 0.3766, 0.8639, 0.4157], ["C", "2i", 0.4595, 0.3303, 0.7143], ["C", "2i", 0.4692, 0.7849, 0.1569], ["C", "2i", 0.4949, 0.709, 0.4151], ["O", "2i", 0.0445, 0.2513, 0.075], ["O", "2i", 0.1016, 0.6223, 0.7652], ["N", "2i", 0.1228, 0.1614, 0.4908], ["N", "2i", 0.3093, 0.9748, 0.2919], ["N", "2i", 0.3346, 0.8963, 0.5479], ["H", "2i", 0.0609, 0.6085, 0.5467], ["H", "2i", 0.0658, 0.1404, 0.8988], ["H", "2i", 0.1056, 0.6108, 0.2853], ["H", "2i", 0.2038, 0.5584, 0.9704], ["H", "2i", 0.277, 0.9056, 0.8132], ["H", "2i", 0.2974, 0.0294, 0.0698], ["H", "2i", 0.3678, 0.4485, 0.7175], ["H", "2i", 0.4065, 0.805, 0.6326], ["H", "2i", 0.4516, 0.375, 0.4821], ["H", "2i", 0.5016, 0.7573, 0.0531], ["Cl", "2i", 0.3958, 0.3556, 0.2021]], "relaxed_in": "r²SCAN+rVV10", "starting_structure": "a measured one from the Crystallography Open Database"}, "ground_state": {"method": "r²SCAN+rVV10", "program": "dft", "energy_above_hull_meV_per_atom": 224}, "notes_on_the_results": {"notes": ["By their coarse meshes of k-points, the list's energies can be several meV off.", "The lowest orders that were compared lie within 1 meV per magnetic atom of each other, so in this method the crystal would order only below about 10 K, if at all, unless other pairs of spins couple more strongly.", "Its volume ends 7% smaller than in the measured structure from which it began. The calculation leaves out thermal and zero-point expansion.", "The magnetic order is undecided, since the lowest states are too close to rank with confidence. One of them has opposed spins and no net moment, and the values are for another.", "This is the lowest state found from 17 collinear starts. The list's distances and energies, per Cu, are from rougher runs with fewer k-points, on the structure relaxed from parallel spins. The differences below zero are too small for those runs to tell, and the lowest had no final run. The gap depends on the order: in r²SCAN+rVV10 and on the same k-points, another state, with opposed spins and no net moment, has a gap that is 0.07 eV wider. The list leaves out further states, from 0.0 up."]}}